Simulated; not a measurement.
{"formula": "LaY2P", "space_group": "R-3m", "property": "orbital make-up of the electronic states", "method": {"name": "r²SCAN+rVV10, with Löwdin's projections of the states", "program": "our DFT code", "known_error": "In our tests on 61 crystals, our DFT code and VASP agreed within 0.05 eV on a centre and 1 point on a share nine times in ten, but another choice of orbitals often changes a share by 10 to 60% of itself, and typically moves a centre by 0.1 eV, or by 0.3 for an early metal's d and 0.7 for a metal's p."}, "notes": ["Our DFT code projects the states on free atoms' orbitals, made orthogonal by Löwdin's method, and our own script averages over energy, so counts and shares are approximate.", "The remaining notes are on the crystal's structure and ground state.", "r²SCAN+rVV10 can give a metal moments that are too large, or that the real one lacks, and can choose the wrong order."], "structure": {"cell": {"a": 3.845, "c": 28.985}, "sites": [["La", "3a", 0, 0, 0], ["Y", "6c", 0, 0, 0.2224], ["P", "3b", 0, 0, 0.5]], "relaxed_in": "r²SCAN+rVV10", "starting_structure": "a calculated one from the Alexandria database"}, "values": {"filled_shells": null, "shares_at_the_fermi_level_percent": null}, "ground_state": {"method": "r²SCAN+rVV10", "program": "our DFT code", "energy_above_hull_meV_per_atom": 110, "magnetic_order": "antiferromagnetic"}, "notes_on_the_results": {"notes": ["A run for this analysis departs from the ground state's: a moment differs by 0.27 μB. So one of the two isn't converged, or they are in different states. For that reason its figures, which follow, don't count as the crystal's values. Filled states per atom, of the shells that this analysis covers, with their centre, and in brackets their mean energies around the 10% and the 90% mark: La 5d, 2.4 electrons at −0.74 eV (−1.32 to −0.15); La 4f, 0.1 electrons at −0.44 eV (−1.02 to −0.07); Y 4d, 1.9 electrons at −1.95 eV (−6.53 to −0.28); P 3p, 3.9 electrons at −3.10 eV (−4.16 to −1.92). Energies are from the Fermi level, and states are counted down to −12 eV, or −17 for La 5d, Y 4d and P 3p. A shell may have gaps between its marks, and a little weight in a distant band can pull either one far out. The d shells of La and Y are wide enough to take in part of their neighbours' states, so their counts can be too high. The f shell of La is empty in the free atom, so what is counted in it is mixed in from other states, and depends much on the projection.", "A run for this analysis departs from the ground state's: a moment differs by 0.27 μB. So one of the two isn't converged, or they are in different states. For that reason its figures, which follow, don't count as the crystal's values. States at the Fermi level, per eV and per atom of each element: La 5d 1.873, La 4f 0.137, Y 4d 0.858 and P 3p 0.185. So the states there are 41% La 5d, 3% La 4f, 38% Y 4d, 4% P 3p and 14% in other orbitals. The d shells of La and Y are wide enough to take in part of their neighbours' states, so their shares can be too high. The f shell of La is empty in the free atom, so its share depends much on the projection. All the states, of both spins, per eV and atom: 1.135 at the Fermi level. Below it they average 0.885 over 0.3 eV and 0.890 over 1.5 eV, and above it 1.260 and 1.047. Within 1.5 eV of the Fermi level, and averaged over about 0.1 eV, that density is highest (1.42) at +0.60 eV, and stays above half of that from −1.13 to +1.18 eV. It is lowest (0.35) at the lower end of that range."]}, "run_times": {"this_property": ["Our DFT code, r²SCAN+rVV10 single point with density of states, 4 runs (8 atoms, 20×20×20 k-mesh for the density of states, spin-polarised): from 2.5 min to 5.0 min (both of those: 16×16×16 k-mesh) on 16 vCPUs, summing to 15 min."]}}